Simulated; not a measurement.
{"formula": "RbLiMgO2", "space_group": "C2/m", "property": "refractive index and optical absorption", "method": {"name": "r²SCAN by independent particles, moved to HSE06's gap, without excitons, local fields, phonons or spin–orbit coupling", "program": "dft", "known_error": "In our tests on 54 crystals with direct gaps over 1.2 eV, it missed the refractive index measured below the gap by 3% on average, while Abbe numbers were about a quarter too high, and absorption near the edge was often only half the measured."}, "notes": ["The onsets rest on HSE06's gap, which is too narrow in such oxides, and leave out excitons, which lower a real edge and so take back some of that error: little of it in MgO, and more than all of it in cubic Li₂O.", "The remaining notes are on the crystal's structure and ground state.", "The gap in r²SCAN is typically 20 to 30% too narrow, by our tests."], "structure": {"cell": {"a": 10.89, "b": 3.391, "c": 8.485, "beta": 117.55}, "sites": [["Rb", "4i", 0.1648, 1, 0.1322], ["Li", "4i", 0.3339, 1, 0.5468], ["Mg", "4i", 0.0344, 1, 0.6714], ["O", "4i", 0.1524, 1, 0.5497], ["O", "4i", 0.4685, 1, 0.2113]], "relaxed_in": "r²SCAN", "starting_structure": "a calculated one from the Open Quantum Materials Database"}, "values": {"refractive_index_at_long_wavelengths": 1.68, "electronic_permittivity": 2.81, "refractive_index_at_589_nm": 1.7, "refractive_index_at_589_nm_by_polarisation": {"along b": 1.68, "at 24° from c": 1.7, "at 51° from a": 1.72}, "birefringence_at_long_wavelengths": 0.034, "birefringence_at_589_nm": 0.037, "abbe_number": 41, "onset_of_direct_absorption_at_1_per_μm_eV": 5.04, "onset_above_band_gap_eV": 0.08, "onset_of_direct_absorption_at_10_per_μm_eV": 5.83, "direct_absorption_at_589_nm_per_μm": 0, "efficiency_of_an_ideal_solar_cell_0.5_μm_thick_by_direct_absorption_percent": 0.0}, "ground_state": {"method": "r²SCAN", "program": "dft", "energy_above_hull_meV_per_atom": 3, "magnetic_order": "none"}, "notes_on_the_results": {"notes": ["Every transition is moved up by 0.84 eV, which makes the least direct gap 5.01 eV, as in HSE06. The band gap in HSE06 is 4.96 eV, and without phonons nothing is absorbed between the two.", "The transition across r²SCAN's least direct gap, at Γ, is allowed: its Kane energy 2|p|²/m is 3.55 eV, as a mean over polarisations. That is summed over the 3 transitions within about 0.03 eV of the lowest. Another strong transition lies only 0.07 eV higher, and isn't counted.", "The polarisations' onsets lie close together: their spread, from where one reaches 1 per μm to where all do, is 0.08 eV.", "Up to 12 eV, the mean ε₂, smoothed by 0.1 eV, has peaks of 2.0 at 7.1 eV and 2.9 at 9.1 eV.", "The remaining notes are on the crystal's structure and ground state.", "The crystal's relaxation began in space group P-1 with 10 atoms in the primitive cell, and ended within 0.03 Å of the higher symmetry of space group C2/m."]}, "run_times": {"this_property": ["HSE06 single point with band energies (10 atoms, 40 k-points, bands at 7 k-points): 10 s on 16 vCPUs (AMD EPYC).", "r²SCAN single point with independent-particle optics (10 atoms, 120 k-points, 65 bands, k·p interpolation between the k-points): 22 s on 4 vCPUs (AMD EPYC).", "r²SCAN single point with independent-particle optics (10 atoms, 120 k-points, 1 k-point for the optics, 18 empty bands): 8 s on 4 vCPUs (AMD EPYC).", "Together these used 4.7 vCPU-minutes."]}}